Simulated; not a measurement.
{"formula": "SrAgAu2In", "space_group": "I-4m2", "property": "orbital make-up of the electronic states", "method": {"name": "r²SCAN, with Löwdin's projections of the states", "program": "our DFT code", "known_error": "In our tests on 61 crystals, our DFT code and VASP agreed within 0.05 eV on a centre and 1 point on a share nine times in ten, but another choice of orbitals often changes a share by 10 to 60% of itself, and typically moves a centre by 0.1 eV, or by 0.3 for an early metal's d and 0.7 for a metal's p."}, "notes": ["Our DFT code projects the states on free atoms' orbitals, made orthogonal by Löwdin's method, and our own script averages over energy, so counts and shares are approximate.", "A shell's centre is the mean energy of the middle 80% of its filled states, over all its element's atoms, and its marks are the means around their 10% and 90% points. Its count includes its share of the bonds, so a formally empty shell has one too.", "Energies are from the Fermi level, and states are counted down to −12 eV, or −17 for In 5s and In 5p. A shell may have gaps between its marks, so its centre is a mean and needn't be a level. Weight in a distant band can pull a mark far out, and the centre too.", "Densities of states are of both spins, and are converged to about 5%, except beside narrow peaks and in dips. Those at the Fermi level are averaged over about 0.1 eV, so beside a steep edge they take in its tail.", "The rest of the states lies in shells that aren't named, such as most elements' outer s, or in no orbital, as between the atoms. Most metals' empty p shells aren't projected on, so their neighbours' counts and shares take in part of that weight.", "The empty d shell of Sr is projected on for the shares, and not for the counts.", "The d shell of Sr is wide enough to take in part of the neighbours' states, so its weight at the Fermi level can be too high.", "These states are calculated without spin–orbit coupling, which would split Au 5d and In 5p."], "structure": {"cell": {"a": 4.298, "c": 12.831}, "sites": [["Sr", "2a", 0, 0, 0], ["Ag", "2c", 0, 0.5, 0.25], ["Au", "4e", 0, 0, 0.3937], ["In", "2d", 0, 0.5, 0.75]], "relaxed_in": "r²SCAN", "starting_structure": "a calculated one from the Alexandria database"}, "values": {"filled_shells": {"Ag 4d": {"electrons_per_atom": 9.8, "centre_eV": -4.81, "lower_mark_eV": -5.8, "upper_mark_eV": -3.4}, "Au 5d": {"electrons_per_atom": 9.8, "centre_eV": -4.66, "lower_mark_eV": -5.8, "upper_mark_eV": -3.4}, "In 5s": {"electrons_per_atom": 1.5, "centre_eV": -5.42, "lower_mark_eV": -8.0, "upper_mark_eV": -1.2}, "In 5p": {"electrons_per_atom": 2.4, "centre_eV": -3.02, "lower_mark_eV": -6.0, "upper_mark_eV": -0.4}}, "states_at_the_fermi_level_per_eV_per_atom": 0.31, "mean_states_per_eV_per_atom_in_ranges_from_the_fermi_level": {"−1.5 to 0 eV": 0.33, "−0.3 to 0 eV": 0.33, "0 to 0.3 eV": 0.34, "0 to 1.5 eV": 0.44}, "shares_at_the_fermi_level_percent": {"In 5p": 37, "Sr 4d": 20, "Au 5d": 8, "In 5s": 6, "Ag 4d": 2, "the rest": 27}, "states_at_the_fermi_level_per_eV_per_atom_of_its_element": {"Sr 4d": 0.32, "Ag 4d": 0.037, "Au 5d": 0.064, "In 5s": 0.091, "In 5p": 0.57}}, "ground_state": {"method": "r²SCAN", "program": "our DFT code", "energy_above_hull_meV_per_atom": 17, "magnetic_order": "none"}, "notes_on_the_results": {"notes": ["Within 1.5 eV of the Fermi level the density of states, per eV and atom and averaged over about 0.1 eV, is highest (0.51) at +0.50 eV. Within 1.5 eV of the Fermi level it is lowest (0.13) at −1.40 eV."]}, "run_times": {"this_property": ["Our DFT code, r²SCAN single point with density of states, 2 runs (5 atoms, 9×9×9 k-mesh, 16×16×16 k-mesh for the density of states): 19 to 21 s each on 16 vCPUs (AMD EPYC).", "Of these, the runs added for the analysis of the shells (methods run: r²SCAN) used 5.1 vCPU-minutes.", "Of these, the runs added for the analysis of the Fermi level (methods run: r²SCAN) used 5.6 vCPU-minutes.", "A calculation may also rest on runs that weren't added for it."]}}